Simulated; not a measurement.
{"formula": "ZrMnP", "space_group": "Pnma", "property": "surface energy and work function", "of": {"face": "(0 0 1)", "termination": "Mn, with P at 0.52 Å beneath it as cut"}, "method": {"name": "r²SCAN on a slab", "program": "dft", "known_error": "In our r²SCAN tests on four faces of Fe and Ni, work functions were 0.25 to 1.0 eV too low, and Fe's mean surface energy matched measurement; other magnets' are untested."}, "notes": ["The slab was started in the crystal's magnetic order, and no other was tried at the face.", "The surface stress is rough: in our test on one face of a metal, it went from 0.8 to 1.9 N/m with the mesh and the thickness.", "The moments are sizes, for each element's outermost atoms, however deep those lie. Each is within a sphere whose radius is about 0.4 of its atom's shortest bond, so a change in that bond at the face changes the value by that alone.", "The slab is bare and stoichiometric. A learned potential (PET-OMat) chose its cut and starting positions, from which r²SCAN relaxed it. A reconstruction may have been missed, and no other thickness was tried.", "The remaining notes are on the crystal's structure and ground state.", "r²SCAN can give a metal moments that are too large, or that the real one lacks, and can choose the wrong order."], "caution": "The crystal's structure or ground state is in some doubt; see the notes after the results.", "values": {"surface_energy_J_per_m2": 1.7, "work_function_eV": 3.85, "tensile_surface_stress_averaged_over_directions_N_per_m": 0.7, "outer_atoms_move_out_from_slab_middle_A": {"Mn": 0.14}, "moment_within_spheres_of_topmost_atoms_μB": {"Mn": 4.03}, "their_moment_within_spheres_in_the_crystal_μB": {"Mn": 2.49}}, "structure": {"cell": {"a": 6.451, "b": 3.631, "c": 7.586}, "sites": [["Zr", "4c", 0.033, 0.25, 0.1761], ["Mn", "4c", 0.1346, 0.25, 0.5598], ["P", "4c", 0.2652, 0.25, 0.8721]], "relaxed_in": "r²SCAN", "starting_structure": "a calculated one from the Materials Project", "slab": {"atoms": 24, "thickness_A": 15.2, "surface_cell": {"a": 3.63, "b": 6.45, "gamma": 90.0}}}, "ground_state": {"method": "r²SCAN", "program": "dft", "energy_above_hull_meV_per_atom": 0, "magnetic_order": "ferromagnetic", "kind_of_order_is_decided_in_this_method": false}, "notes_on_the_results": {"notes": ["The cut breaks 17.1 Mn–P (2.40 Å), 17.1 Zr–Mn (2.98 to 3.13 Å), 8.5 Mn–Mn (2.67 Å), 8.5 Zr–P (2.75 Å) and 8.5 Zr–Zr (3.26 Å) bonds per nm², for the two new faces together.", "Another cut of this face gives 2.11 J/m².", "The remaining notes are on the crystal's structure and ground state.", "Learned potentials relaxed some other structures of this formula and put them higher, and DFT didn't calculate them, so one may still be lower.", "The magnetic order is undecided, since the lowest states are too close to rank with confidence."]}, "run_times": {"this_property": ["The learned potential PET-OMat, first guess at the structure, which DFT may not use (12 atoms): 10 s on 4 vCPUs (AMD EPYC).", "The learned potential PET-OMat, screening and relaxations of candidate slabs, 3 runs (at most 96 atoms): from 46 s (1 face) to 3.6 min (13 faces) on 16 vCPUs (AMD EPYC), summing to 5.2 min.", "r²SCAN relaxation in a fixed cell, 4 runs (spin-polarised, cell with vacuum, 5 steps): from 51 s (24 atoms, 50 k-points) to 2.9 min (60 atoms, 20 k-points) on 16 vCPUs (AMD EPYC), summing to 6.2 min.", "r²SCAN single point, 6 runs (spin-polarised): from 28 s (12 atoms, 1,215 k-points) to 3.0 min (60 atoms, 48 k-points, cell with vacuum) on 16 vCPUs (AMD EPYC), summing to 7.2 min.", "r²SCAN single point (12 atoms, 1,296 k-points, spin-polarised): 3.8 min on 4 vCPUs (Intel Xeon Platinum 8488C).", "Together these used 5.2 vCPU-hours.", "These runs were for 4 cuts of its faces together."]}}